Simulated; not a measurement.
{"formula": "Ti4NbIn5", "space_group": "P4/mmm", "property": "plasma frequency and Fermi velocity", "method": {"name": "r²SCAN", "program": "The DFT code and BoltzTraP2 26.3.1", "known_error": "In our tests on 28 metals, its plasma frequencies missed the measured ones by 13% in the median and were mostly too high, most of all in the magnets Fe and FeSn, at 1.7 and 2.6 times the measured."}, "notes": ["BoltzTraP2 interpolated the bands from 1054 irreducible k-points. The sums over the Fermi surface are at 300 K, without spin–orbit coupling. The plasma frequency is Drude's, unscreened. All electrons are taken to have one mean free path λ, which isn't calculated. Correlations that make electrons heavier are left out.", "These are the figures of the magnetic order that is given, and can change much with that order."], "caution": "The crystal's structure or ground state is in some doubt; see the notes after the results.", "structure": {"cell": {"a": 2.975, "c": 21.723}, "sites": [["Ti", "2g", 0, 0, 0.2018], ["Ti", "2g", 0, 0, 0.4006], ["Nb", "1a", 0, 0, 0], ["In", "1d", 0.5, 0.5, 0.5], ["In", "2h", 0.5, 0.5, 0.1019], ["In", "2h", 0.5, 0.5, 0.3012]], "relaxed_in": "r²SCAN", "starting_structure": "a calculated one from the Alexandria database"}, "values": {"plasma_frequency_eV": 2.82, "rms_fermi_velocity_1e5_m_per_s": 3.37, "resistivity_times_mean_free_path_1e-16_ohm_m2": 23.3, "lowest_plasma_frequency_eV": 1.72, "highest_plasma_frequency_eV": 3.23, "resistivity_times_mean_free_path_along_best_axis_1e-16_ohm_m2": 18.1, "resistivity_times_mean_free_path_along_worst_axis_1e-16_ohm_m2": 54.3}, "ground_state": {"method": "r²SCAN", "program": "dft", "energy_above_hull_meV_per_atom": 19, "magnetic_order": "antiferromagnetic"}, "notes_on_the_results": {"notes": ["The plasma frequency is 3.23 eV in the ab plane and 1.72 along c, with a root mean square of 2.82. On their own k-mesh, these sums have 0.52 states per eV and atom at the Fermi level.", "The resistivity times λ is 18.1 × 10⁻¹⁶ Ω m² in the ab plane and 54.3 along c, with a harmonic mean of 23.3.", "The remaining notes are on the crystal's structure and ground state.", "Only some starts reach its moments, and DFT often gives such a metal moments that the real one lacks, so this one's may not be real."]}, "run_times": {"this_property": ["r²SCAN single point with band energies, 10 runs (20 atoms, 288 k-points, spin-polarised): from 28 s (bands at 35 k-points) to 2.6 min (bands at 370 k-points) on 16 vCPUs (AMD EPYC), summing to 18 min.", "BoltzTraP2, band interpolation and Boltzmann transport, 5 runs (20 atoms): from 4 s (22 bands, 35 irreducible k-points) to 17 s (24 bands, 1,054 irreducible k-points) on 4 vCPUs (AMD EPYC), summing to 39 s.", "Together these used 4.8 vCPU-hours."]}}